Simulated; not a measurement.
{"formula": "Ta2Ru3Sn", "space_group": "Pmmm", "property": "band gap", "method": {"name": "HSE06, without phonons or spin–orbit coupling", "program": "dft", "known_error": "In our tests HSE06 closed several narrow gaps, of up to 0.3 eV, and an optical one of 0.75 eV. A zero can also be false where the real crystal has a lower symmetry."}, "values": {"band_gap_eV": 0.0}, "structure": {"cell": {"a": 3.05, "b": 3.422, "c": 9.184}, "sites": [["Ta", "2q", 0, 0, 0.1671], ["Ru", "1f", 0.5, 0.5, 0], ["Ru", "2t", 0.5, 0.5, 0.3272], ["Sn", "1c", 0, 0, 0.5]], "relaxed_in": "r²SCAN", "starting_structure": "a calculated one from the Alexandria database"}, "ground_state": {"method": "r²SCAN", "program": "dft", "energy_above_hull_meV_per_atom": 95, "band_gap_eV": 0.0, "band_gap_with_spin_orbit_eV": 0.0, "magnetic_order": "none"}, "notes_on_the_results": {"notes": ["The remaining notes are on the crystal's structure and ground state.", "The crystal's relaxation began in space group P4/mmm with 6 atoms in the primitive cell, and didn't keep that symmetry."]}, "run_times": {"this_property": ["HSE06 single point with band energies (6 atoms, 192 k-points, bands at 12 k-points): 3.7 min on 16 vCPUs (Intel Xeon)."]}}